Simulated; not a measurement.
{"formula": "CsBiZn2Cl8", "space_group": "R-3", "property": "refractive index and optical absorption", "method": {"name": "r²SCAN+rVV10 by independent particles, moved to HSE06's gap, without excitons, local fields, phonons or spin–orbit coupling", "program": "dft", "known_error": "In our tests on 54 crystals with direct gaps over 1.2 eV, it missed the refractive index measured below the gap by 3% on average, while Abbe numbers were about a quarter too high, and absorption near the edge was often only half the measured."}, "notes": ["If p, d or f levels of Bi form a band edge, spin–orbit coupling mixes them, which can brighten a weak or forbidden transition, though not one that parity forbids.", "The onsets share the error of HSE06's gap. In our tests on 56 compounds of Tl, Pb or Bi, HSE06 without spin–orbit coupling missed the measured gap by 0.5 eV on average, and was usually too wide.", "Coordinates of k are in the reciprocal axes of the conventional cell.", "The remaining notes are on the crystal's structure and ground state.", "Without spin–orbit coupling, the gap in r²SCAN+rVV10 of a compound of Pb, Bi or Po can be far wider than the real one, as it is in PbTe and Bi₂Te₃.", "With spin–orbit coupling a gap in r²SCAN+rVV10 is usually too narrow, so it needn't be nearer the real one than the gap without."], "caution": "Some of these results are doubtful; see the notes after them.", "structure": {"cell": {"a": 6.408, "c": 27.755}, "sites": [["Cs", "3a", 0, 0, 0], ["Bi", "3b", 0, 0, 0.5], ["Zn", "6c", 0, 0, 0.2532], ["Cl", "6c", 0, 0, 0.3318], ["Cl", "18f", 0.0093, 0.3232, 0.8897]], "relaxed_in": "r²SCAN+rVV10", "starting_structure": "a calculated one from the Alexandria database"}, "values": {"refractive_index_at_long_wavelengths": 1.88, "electronic_permittivity": 3.53, "refractive_index_at_589_nm": 1.93, "refractive_index_at_589_nm_by_polarisation": {"across c": 1.92, "along c": 1.94}, "birefringence_at_long_wavelengths": 0.011, "birefringence_at_589_nm": 0.013, "abbe_number": 25, "onset_of_direct_absorption_at_1_per_μm_eV": 4.72, "onset_above_band_gap_eV": 0.17, "onset_of_direct_absorption_at_10_per_μm_eV": 4.94, "direct_absorption_at_589_nm_per_μm": 0, "efficiency_of_an_ideal_solar_cell_0.5_μm_thick_by_direct_absorption_percent": 0.0}, "ground_state": {"method": "r²SCAN+rVV10", "program": "dft", "energy_above_hull_meV_per_atom": 21, "magnetic_order": "none"}, "notes_on_the_results": {"notes": ["Every transition is moved up by 0.77 eV, which makes the least direct gap 4.58 eV, as in HSE06. The band gap in HSE06 is 4.54 eV, and without phonons nothing is absorbed between the two.", "The transition across r²SCAN+rVV10's least direct gap, at the zone-boundary point k = (0, 0, 1.5), is weak: its Kane energy 2|p|²/m is 0.28 eV, as a mean over polarisations (0.42 across c and 0.00 along c). That is summed over the 2 transitions within about 0.03 eV of the lowest. The first transition at that point whose mean Kane energy is 1 eV or more lies 0.47 eV higher.", "The polarisations' onsets lie close together: their spread, from where one reaches 1 per μm to where all do, is 0.03 eV.", "Up to 12 eV, the mean ε₂, smoothed by 0.1 eV, has peaks of 5.5 at 5.4 eV, 4.1 at 6.4 eV, 2.8 at 7.4 eV and 4.2 at 10.5 eV.", "Spin–orbit coupling, which is left out, narrows the least direct gap by 1.11 eV, and may move the onsets by as much.", "The remaining notes are on the crystal's structure and ground state.", "The crystal's relaxation moved far from the starting structure."]}, "run_times": {"this_property": ["HSE06 single point with band energies (12 atoms, 25 k-points, bands at 5 k-points): 21 s on 16 vCPUs (Intel Xeon).", "r²SCAN+rVV10 single point with independent-particle optics (12 atoms, 49 k-points, 111 bands, k·p interpolation between the k-points): 50 s on 4 vCPUs (Intel Xeon).", "r²SCAN+rVV10 single point with independent-particle optics (12 atoms, 49 k-points, 1 k-point for the optics, 30 empty bands): 45 s on 4 vCPUs (Intel Xeon).", "Together these used 12 vCPU-minutes."]}}